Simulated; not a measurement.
{"formula": "LiFePO4", "space_group": "Pnma", "property": "electronic permittivity and Born charges", "method": {"name": "HSE06 perturbation theory, with the ions held, on the structure from r²SCAN+U (U = 2.5 eV on Fe), in its magnetic order", "program": "dft", "known_error": "In our tests of HSE06 on 15 magnetic insulators, beside four in which it gave no value or didn't finish, the electronic permittivity was typically 6% from the measured one, and no crystal's mean error was much over 10%, except in two compounds of Eu, whose values were 20 and 51% too high."}, "notes": ["The indices and the reflectance, at normal incidence, hold well below the gap and above the vibrations, and the polarisability is by Clausius and Mossotti's relation. A single permittivity is a mean over directions, and the single index and the reflectance follow from the mean electronic permittivity. The principal indices are listed lowest first, and the birefringence is their spread.", "Tensors have x along a and y in the plane of a and b, and a Born tensor is that of the atom at its site's listed position, with a row for each direction of the field. An element's sites are numbered in the structure's order.", "The structure's stability wasn't tested in HSE06.", "The remaining notes are on the crystal's structure and ground state.", "In our tests on oxides, the gap in r²SCAN with a U missed measured ones by 0.5 eV on average, and was about as often too wide as too narrow.", "r²SCAN+U can choose the wrong magnetic order, or give one to a crystal that really has none."], "values": {"electronic_permittivity": 2.92, "refractive_index": 1.71, "principal_refractive_indices": [1.702, 1.706, 1.713], "birefringence": 0.011, "reflectance_below_the_gap": 0.068, "electronic_polarisability_Å3_per_formula_unit": 6.76, "electronic_permittivity_tensor": [[2.91, 0, 0], [0, 2.94, 0], [0, 0, 2.9]], "born_charges_e": [{"site": "Li", "mean": 1.12, "tensor": [[0.99, -0.21, 0.04], [-0.13, 1.06, -0.08], [0.02, -0.05, 1.31]]}, {"site": "Fe", "mean": 2.38, "tensor": [[2.48, 0, 0.02], [0, 2.59, 0], [0, 0, 2.07]]}, {"site": "P", "mean": 3.47, "tensor": [[3.45, 0, -0.12], [0, 3.53, 0], [0.15, 0, 3.42]]}, {"site": "O1", "mean": -1.7, "tensor": [[-2.4, 0, -0.15], [0, -1.29, 0], [-0.02, 0, -1.41]]}, {"site": "O2", "mean": -1.66, "tensor": [[-1.42, 0, 0.21], [0, -1.22, 0], [0.26, 0, -2.33]]}, {"site": "O3", "mean": -1.81, "tensor": [[-1.55, 0.38, 0.26], [0.51, -2.34, -0.06], [0.26, 0.02, -1.53]]}]}, "measured": ["Measured: refractive index 1.7 (triphylite, at 589 nm, greatest principal value).", "Measured: refractive index 1.694 (triphylite, at 589 nm, least principal value).", "Measured: refractive index 1.696 (triphylite, at 589 nm, least principal value).", "Measured: size of the birefringence 0.008 (triphylite).", "Measured: size of the birefringence 0.007 (triphylite, at 589 nm)."], "structure": {"cell": {"a": 10.318, "b": 6.01, "c": 4.688}, "sites": [["Li", "4a", 0, 0, 0], ["Fe", "4c", 0.2186, 0.25, 0.4717], ["P", "4c", 0.4063, 0.25, 0.9169], ["O", "4c", 0.044, 0.25, 0.7102], ["O", "4c", 0.4051, 0.25, 0.2419], ["O", "8d", 0.1651, 0.5462, 0.2844]], "relaxed_in": "r²SCAN+U (U = 2.5 eV on Fe)", "starting_structure": "a measured one from the Crystallography Open Database"}, "ground_state": {"method": "r²SCAN+U", "program": "dft", "energy_above_hull_meV_per_atom": 0, "magnetic_order": "antiferromagnetic"}, "run_times": {"this_property": ["HSE06 single point (28 atoms, 12 k-points, spin-polarised): 3.6 min on 16 vCPUs (Intel Xeon).", "HSE06 DFPT permittivity and Born charges with their ground state (28 atoms, 12 k-points, further k-points of its own for the field's response, spin-polarised): 2.5 min on 32 vCPUs (AMD EPYC).", "Together these used 2.3 vCPU-hours."]}}